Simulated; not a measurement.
{"formula": "Ca2Fe2N3", "space_group": "C2/m", "property": "refractive index and optical absorption", "method": {"name": "r²SCAN by independent particles, moved to HSE06's gap, without excitons, local fields, phonons or spin–orbit coupling", "program": "dft", "known_error": "We have no test on magnets, and in our tests on 54 other crystals with direct gaps over 1.2 eV, it missed the refractive index measured below the gap by 3% on average."}, "notes": ["In a magnet one shift for all transitions is crude, and those within an ion's own shell, which colour many such crystals, are missing. Its magnetic order, with its orbitals, has less symmetry than the given structure, and so adds to any difference between polarisations. Domains, or warmth, would average that part out.", "HSE06 can open a false gap in a magnetic chalcogenide, pnictide or intermetallic compound of V, Cr, Fe, Co or Ni that is really a metal, or make a real gap far too wide: in one of our tests three times the measured one.", "The onsets share the error of HSE06's gap. In our tests on 44 magnetic insulators of 3d metals, HSE06 missed the measured gap, mostly an edge of absorption, by 0.7 eV on average, and was usually too wide.", "The remaining notes are on the crystal's structure and ground state.", "r²SCAN can choose the wrong magnetic order, or give one to a crystal that really has none.", "r²SCAN puts the magnetic metals Cr, Fe and Co too low in energy beside many of their compounds, so this crystal's energy above the hull may be too high."], "caution": "The crystal's structure or ground state is in some doubt; see the notes after the results.", "structure": {"cell": {"a": 10.505, "b": 3.36, "c": 5.47, "beta": 106.59}, "sites": [["Ca", "4i", 0.3887, 0, 0.6885], ["Fe", "4i", 0.1531, 0, 0.8897], ["N", "2a", 0, 0, 0], ["N", "4i", 0.2943, 0, 0.2396]], "relaxed_in": "r²SCAN", "starting_structure": "a calculated one, made by putting other elements into a structure from the Materials Project or the Crystallography Open Database and relaxing it with the learned potential PET-OMat"}, "values": {"refractive_index_at_long_wavelengths": 3.19, "electronic_permittivity": 10.2, "refractive_index_at_589_nm": 3.47, "refractive_index_at_589_nm_by_polarisation": {"at 32° from c": 3.0, "at 44° from b": 3.78, "at 46° from b": 3.9}, "birefringence_at_long_wavelengths": 0.5, "birefringence_at_589_nm": 0.896, "abbe_number": null, "onset_of_direct_absorption_at_1_per_μm_eV": 1.59, "onset_above_band_gap_eV": 0.19, "onset_of_direct_absorption_at_10_per_μm_eV": 1.74, "direct_absorption_at_589_nm_per_μm": 25, "efficiency_of_an_ideal_solar_cell_0.5_μm_thick_by_direct_absorption_percent": 25.8}, "ground_state": {"method": "r²SCAN", "program": "dft", "energy_above_hull_meV_per_atom": 6, "magnetic_order": "antiferromagnetic"}, "notes_on_the_results": {"notes": ["Every transition is moved up by 0.67 eV, which makes the least direct gap 1.59 eV, as in HSE06. The band gap in HSE06 is 1.40 eV, and without phonons nothing is absorbed between the two.", "The transition across r²SCAN's least direct gap is weak: its Kane energy 2|p|²/m is 0.19 eV, as a mean over polarisations. No transition at that point up to 3.0 eV higher has a mean Kane energy of 1 eV.", "Some polarisation reaches 1 per μm at 1.59 eV, and at 1.74 eV all of them do, a spread of 0.15 eV. The first polarisation lies at 40° from c and the last at 46° from b, 87° apart.", "Up to 9 eV, the mean ε₂, smoothed by 0.1 eV, has peaks of 9.2 at 2.0 eV, 11 at 3.1 eV and 11 at 3.9 eV.", "Light of 589 nm lies above the direct gap, so the index there is the real part of a complex one, which we haven't tested and which can change fast with the wavelength. The mean index doesn't rise from 656 nm to 486, where it is 4.14 and 3.64, so it has no Abbe number.", "Sunlight (AM1.5G) offers 32.9 mA/cm² above the band gap of 1.40 eV, of which a film 500 nm thick on a mirror, with no reflection at its front, absorbs 25.6 by direct transitions. With only the radiative loss of a perfect absorber with that gap, a film's efficiency would be 25.8%.", "The remaining notes are on the crystal's structure and ground state.", "In its magnetic order, a distortion strains the crystal by up to 0.9% and shifts atoms by up to 0.03 Å, which is averaged out in the structure that is given.", "Without a U, the gap in r²SCAN of a compound with moments on an open d shell can be several times too narrow."]}, "run_times": {"this_property": ["HSE06 single point with band energies (14 atoms, 48 k-points, bands at 8 k-points, spin-polarised): 26 s on 16 vCPUs (AMD EPYC 9R45).", "r²SCAN single point with independent-particle optics (14 atoms, 288 k-points, 148 bands, k·p interpolation between the k-points, spin-polarised): 7.3 min on 4 vCPUs (Intel Xeon 6975P-C).", "r²SCAN single point with independent-particle optics (14 atoms, 288 k-points, 1 k-point for the optics, 59 empty bands, spin-polarised): 4.4 min on 4 vCPUs (Intel Xeon Platinum 8175M).", "Together these used 54 vCPU-minutes."]}}